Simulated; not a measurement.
{"formula": "ScAlCO", "space_group": "R-3m", "property": "spin–orbit splittings at the band edges", "method": {"name": "r²SCAN with spin–orbit coupling", "program": "dft", "known_error": "In our tests on 11 semiconductors with no atom heavier than tellurium, r²SCAN's split-off energies were typically 5% under the measured ones (in Carrier and Wei, arXiv:cond-mat/0403409), while its gaps are usually too narrow, and its spin splittings have had only one test against measurement (Sakano et al., arXiv:1205.3005)."}, "notes": ["The bands, and so the gap, were made self-consistent with spin–orbit coupling, with no atom moved.", "The crystal has an inversion, which with time reversal keeps every level twofold, so no band's spins are split.", "Coordinates of k are in the reciprocal axes of the conventional cell.", "The remaining notes are on the crystal's structure and ground state.", "A real form can lie above another if it is made at high pressure or temperature. DFT can also misrank two forms, as r²SCAN puts rutile above anatase, and hcp Co above bcc."], "structure": {"cell": {"a": 3.269, "c": 30.083}, "sites": [["Sc", "3a", 0, 0, 0], ["Sc", "3b", 0, 0, 0.5], ["Al", "6c", 0, 0, 0.239], ["C", "6c", 0, 0, 0.1181], ["O", "6c", 0, 0, 0.3002]], "relaxed_in": "r²SCAN", "starting_structure": "a measured one from the Crystallography Open Database"}, "values": {"r²SCAN_gap_without_the_coupling_eV": 0.62, "r²SCAN_gap_with_the_coupling_eV": 0.61, "valence_top_at": "Γ", "conduction_bottom_at": "zone-boundary point k = (0, 0.5, 1)", "valence_spin_splitting_meV": 0, "valence_spin_splitting_coefficient_α_eV_Å": 0, "conduction_spin_splitting_meV": 0, "conduction_spin_splitting_coefficient_α_eV_Å": 0}, "ground_state": {"method": "r²SCAN", "program": "dft", "energy_above_hull_meV_per_atom": 15, "magnetic_order": "none"}, "notes_on_the_results": {"notes": ["Without the coupling, neither edge is a threefold level that lies clear of the other bands, so no split-off energy is given.", "The remaining notes are on the crystal's structure and ground state.", "The crystal lies 15 meV per atom above another structure of this formula, one from the Materials Project in space group P6_3mc.", "At its size, the gap in r²SCAN is typically 20 to 40% too narrow, by our tests, and can be under half the real one."]}, "run_times": {"this_property": ["r²SCAN+SOC single point with band energies (8 atoms, 169 k-points, with a search for the band edges over many further k-points): 19 s on 16 vCPUs (AMD EPYC)."]}}